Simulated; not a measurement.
{"formula": "BaNdMn2O5", "space_group": "P4/mmm", "property": "Raman spectrum", "method": {"name": "harmonic modes at Γ, from force constants by displacements in r²SCAN+U", "program": "Our DFT code, with our own scripts for the modes and their symmetries", "known_error": "In our tests on 8 metals, half of 23 measured Raman lines were met within 2.1%, but three were 13 to 15% off."}, "notes": ["Only a few kinds of bond are examined in naming a mode's motion, so it may also stretch others.", "The lines' areas aren't calculated.", "Scattering by magnons is left out.", "The k-points can move a metal's low modes far: in our tests a denser mesh raised one by half in one metal, and made a large imaginary one real in another.", "Our tests of these vibrations against measurement had no crystal with a partly filled 4f shell in the core.", "The remaining notes are on the crystal's structure and ground state.", "Nd is calculated as trivalent, with its 4f electrons held in the core, so their moment and levels are left out. Its PAW file is pslibrary's, regenerated with an added f projector that was set by agreement with VASP.", "r²SCAN+U can choose the wrong magnetic order, or give one to a crystal that really has none."], "caution": "Some of these results are doubtful; see the notes after them.", "values": {"lines_allowed_by_symmetry": 6, "strongest_line_cm-1": null, "strongest_line_percent_of_area": null, "strongest_line_efficiency_1e-9_per_cm_per_sr": null, "total_efficiency_1e-9_per_cm_per_sr": null, "lines": [{"frequency_cm-1": 158, "symmetry": "Eg", "kinetic_energy_and_motion": "Mn 72%, O 28%"}, {"frequency_cm-1": 247, "symmetry": "A1g", "kinetic_energy_and_motion": "Mn 89%"}, {"frequency_cm-1": 322, "symmetry": "B1g", "kinetic_energy_and_motion": "O 100%"}, {"frequency_cm-1": 369, "symmetry": "Eg", "kinetic_energy_and_motion": "O 81%, Mn 19%"}, {"frequency_cm-1": 431, "symmetry": "A1g", "kinetic_energy_and_motion": "O 89%"}, {"frequency_cm-1": 511, "symmetry": "Eg", "kinetic_energy_and_motion": "O 92%; stretches Mn–O"}], "optical_modes_by_where_symmetry_allows_them": {"Raman": "2A1g + B1g + 3Eg", "infrared": "4A2u + 5Eu", "neither Raman nor infrared": "B2u"}}, "structure": {"cell": {"a": 3.981, "c": 7.709}, "sites": [["Ba", "1a", 0, 0, 0], ["Nd", "1b", 0, 0, 0.5], ["Mn", "2h", 0.5, 0.5, 0.2614], ["O", "1c", 0.5, 0.5, 0], ["O", "4i", 0, 0.5, 0.3057]], "relaxed_in": "r²SCAN+U (U = 1.7 eV on Mn)", "starting_structure": "a calculated one from the Materials Project"}, "ground_state": {"method": "r²SCAN+U", "program": "our DFT code", "energy_above_hull_meV_per_atom": 0, "magnetic_order_without_4f_moments": "antiferromagnetic", "kind_of_order_is_decided_in_this_method": false}, "notes_on_the_results": {"notes": ["In r²SCAN+U the crystal has no gap, so any laser would be in resonance.", "Its harmonic spectrum, by frozen waves, has a mode of 118i cm⁻¹ at M, so the crystal may distort at 0 K, and all of this is for the undistorted structure. r²SCAN can invent an imaginary mode in a magnetic metal: in our test it gave a stable ferromagnet (hcp Co) a large one, in two programs.", "The remaining notes are on the crystal's structure and ground state.", "The Mn ions lie on a symmetry axis and, by a rough count from the net moment, may have their d level partly filled, and no run started from a Jahn–Teller distortion that alternates from ion to ion. So r²SCAN+U could have missed a gap that needs such a distortion, or an order of the orbitals or charges.", "The crystal comes out as a metal with its U, which suits insulators: a U favours moments, and an order of charges or orbitals that would open a gap can be missed."]}, "run_times": {"this_property": ["Our DFT code, r²SCAN+U finite-difference Γ-point phonons with their ground state (9 atoms, 810 k-points, spin-polarised): 12 min on 16 vCPUs (Intel Xeon)."]}}